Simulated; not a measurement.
{"formula": "Rb3KAg2As2", "space_group": "Pm", "property": "electric field gradients and quadrupole couplings", "method": {"name": "r²SCAN+rVV10", "program": "dft", "known_error": "In our tests on 74 crystals, 83 quadrupole couplings of various elements lay typically 10% from the measured ones, and within 25% four times in five, though small ones can be far off."}, "notes": ["The gradients are for atoms at rest. Vzz is the tensor's principal value of largest size. A coupling is the size of eQVzz/h, for the isotope's tabulated quadrupole moment Q (Stone, IAEA, INDC(NDS)-0833, 2021). A site's number counts its element's sites in the structure's order.", "The remaining notes are on the crystal's structure and ground state.", "The gap in r²SCAN+rVV10 is typically 20 to 30% too narrow, by our tests."], "caution": "Some of these results are doubtful; see the notes after them.", "structure": {"cell": {"a": 6.427, "b": 6.079, "c": 6.617, "beta": 104.26}, "sites": [["Rb", "1a", 0, 0, 0], ["Rb", "1a", 0.3469, 0, 0.6625], ["Rb", "1b", 0.0722, 0.5, 0.369], ["K", "1b", 0.7262, 0.5, 0.7033], ["Ag", "2c", 0.5369, 0.2498, 0.1874], ["As", "1a", 0.7866, 0, 0.4446], ["As", "1b", 0.2929, 0.5, 0.926]], "relaxed_in": "r²SCAN+rVV10", "starting_structure": "a calculated one from the Open Quantum Materials Database"}, "values": {"sites": {"Rb1": {"Vzz_1e21_V_per_m2": -3.32, "asymmetry": 0.16, "isotope": "87Rb", "quadrupole_coupling_size_MHz": 10.7, "highest_NQR_line_MHz": 5.38}, "Rb2": {"Vzz_1e21_V_per_m2": -2.84, "asymmetry": 0.2, "isotope": "87Rb", "quadrupole_coupling_size_MHz": 9.16, "highest_NQR_line_MHz": 4.61}, "Rb3": {"Vzz_1e21_V_per_m2": -3.15, "asymmetry": 0.15, "isotope": "87Rb", "quadrupole_coupling_size_MHz": 10.2, "highest_NQR_line_MHz": 5.1}, "K": {"Vzz_1e21_V_per_m2": -0.99, "asymmetry": 0.3, "isotope": "39K", "quadrupole_coupling_size_MHz": 1.44, "highest_NQR_line_MHz": 0.73}, "Ag": {"Vzz_1e21_V_per_m2": -20.7, "asymmetry": 0.16}, "As1": {"Vzz_1e21_V_per_m2": -7.84, "asymmetry": 0.44, "Vzz_axis": "at 89° to its shortest bond (to Ag)", "isotope": "75As", "quadrupole_coupling_size_MHz": 58.9, "highest_NQR_line_MHz": 30.4}, "As2": {"Vzz_1e21_V_per_m2": 6.09, "asymmetry": 0.92, "Vzz_axis": "at 37° to its shortest bond (to Ag)", "isotope": "75As", "quadrupole_coupling_size_MHz": 45.8, "highest_NQR_line_MHz": 25.9}}}, "ground_state": {"method": "r²SCAN+rVV10", "program": "dft", "energy_above_hull_meV_per_atom": 3, "magnetic_order": "none"}, "notes_on_the_results": {"notes": ["By Löwdin's projections, As1's p orbital along the axis of Vzz holds 1.65 electrons, and the two across it 1.47 each on average; As2's p orbital along the axis of Vzz holds 1.44 electrons, and the two across it 1.57 each on average. These counts move charge from anions to cations, so they compare only between sites with like neighbours, and to about 0.03 electron. In our tests an imbalance of under 0.2 electron followed the gradient poorly.", "Where the asymmetry is near 1, Vzz's sign and axis say little."]}, "run_times": {"this_property": ["r²SCAN+rVV10 single point with electric field gradients (8 atoms, 150 k-points): 37 s on 4 vCPUs (Intel Xeon).", "r²SCAN+rVV10 single point (8 atoms, 150 k-points): 36 s on 4 vCPUs (Intel Xeon).", "Together these used 4.9 vCPU-minutes."]}}